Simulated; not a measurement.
{"formula": "La4Ga3Ge", "space_group": "Pmm2", "property": "electric field gradients and quadrupole couplings", "method": {"name": "r²SCAN", "program": "dft", "known_error": "In our tests on 74 crystals, none a known magnet or with a U, 83 quadrupole couplings lay typically 10% from the measured ones, but small ones can be far off, and in four salts with nearly degenerate d orbitals Fe's Mössbauer splittings were mostly 1.6 to 3 times too large."}, "notes": ["The gradients are for atoms at rest. Vzz is the tensor's principal value of largest size. A coupling is the size of eQVzz/h, for the isotope's tabulated quadrupole moment Q (Stone, IAEA, INDC(NDS)-0833, 2021). A site's number counts its element's sites in the structure's order.", "The gradients are those of the magnetic state, whose order, uneven filling of the orbitals or slight distortion can give a site a gradient or an asymmetry that the structure's symmetry forbids. Where it makes a site's atoms differ, the largest is given. An NQR line leaves out the hyperfine field of that order, which would split it.", "The remaining notes are on the crystal's structure and ground state.", "r²SCAN can give a metal moments that are too large, or that the real one lacks, and can choose the wrong order."], "caution": "Some of these results are doubtful; see the notes after them.", "structure": {"cell": {"a": 4.216, "b": 4.581, "c": 11.538}, "sites": [["La", "1a", 0, 0, 0], ["La", "1b", 0, 0.5, 0.5025], ["La", "1c", 0.5, 0, 0.2806], ["La", "1d", 0.5, 0.5, 0.7839], ["Ga", "1a", 0, 0, 0.7088], ["Ga", "1b", 0, 0.5, 0.2101], ["Ga", "1c", 0.5, 0, 0.5736], ["Ge", "1d", 0.5, 0.5, 0.0719]], "relaxed_in": "r²SCAN", "starting_structure": "a calculated one from the Alexandria database"}, "values": {"sites": {"La1": {"Vzz_1e21_V_per_m2": -1.99, "asymmetry": 0.22, "isotope": "139La", "quadrupole_coupling_size_MHz": 9.92, "highest_NQR_line_MHz": 2.12}, "La2": {"Vzz_1e21_V_per_m2": -5.03, "asymmetry": 0.38, "isotope": "139La", "quadrupole_coupling_size_MHz": 25.1, "highest_NQR_line_MHz": 5.29}, "La3": {"Vzz_1e21_V_per_m2": 0.28, "asymmetry": 0.58, "isotope": "139La", "quadrupole_coupling_size_MHz": 1.42, "highest_NQR_line_MHz": 0.293}, "La4": {"Vzz_1e21_V_per_m2": 3.38, "asymmetry": 0.63, "isotope": "139La", "quadrupole_coupling_size_MHz": 16.8, "highest_NQR_line_MHz": 3.46}, "Ga1": {"Vzz_1e21_V_per_m2": 2.39, "asymmetry": 0.96, "Vzz_axis": "along a", "isotope": "69Ga", "quadrupole_coupling_size_MHz": 9.87, "highest_NQR_line_MHz": 5.64}, "Ga2": {"Vzz_1e21_V_per_m2": -5.55, "asymmetry": 0.81, "Vzz_axis": "along b", "isotope": "69Ga", "quadrupole_coupling_size_MHz": 22.9, "highest_NQR_line_MHz": 12.7}, "Ga3": {"Vzz_1e21_V_per_m2": -2.14, "asymmetry": 0.97, "isotope": "69Ga", "quadrupole_coupling_size_MHz": 8.84, "highest_NQR_line_MHz": 5.07}, "Ge": {"Vzz_1e21_V_per_m2": -6.3, "asymmetry": 0.72, "isotope": "73Ge", "quadrupole_coupling_size_MHz": 29.9, "highest_NQR_line_MHz": 4.76}}}, "ground_state": {"method": "r²SCAN", "program": "dft", "energy_above_hull_meV_per_atom": 15, "magnetic_order": "ferromagnetic", "kind_of_order_is_decided_in_this_method": false}, "notes_on_the_results": {"notes": ["By Löwdin's projections, Ga1's p orbital along the axis of Vzz holds 0.71 electrons, and the two across it 0.83 each on average; Ga2's p orbital along the axis of Vzz holds 0.87 electrons, and the two across it 0.72 each on average; Ga3's p orbital along the axis of Vzz holds 0.84 electrons, and the two across it 0.78 each on average. These counts move charge from anions to cations, so they compare only between sites with like neighbours, and to about 0.03 electron. In our tests an imbalance of under 0.2 electron followed the gradient poorly.", "At La1, La2, La3, La4 and Ge, a coarser mesh of k-points may change the gradient by up to a quarter, or by 0.04 × 10²¹ V/m² where it is small.", "Where the asymmetry is near 1, Vzz's sign and axis say little.", "The remaining notes are on the crystal's structure and ground state.", "The magnetic order is undecided, since the lowest states are too close to rank with confidence."]}, "run_times": {"this_property": ["r²SCAN single point with electric field gradients, 2 runs (8 atoms, spin-polarised): 2.3 min (800 k-points) and 3.5 min (1,800 k-points) on 16 vCPUs (AMD EPYC).", "r²SCAN single point (8 atoms, 432 k-points, spin-polarised): 75 s on 16 vCPUs (AMD EPYC).", "Together these used 1.9 vCPU-hours."]}}